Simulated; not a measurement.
{"formula": "MgTa3S6", "space_group": "P6_322", "property": "band gap", "method": {"name": "HSE06, without phonons or spin–orbit coupling, but for the values that name the coupling", "program": "dft", "known_error": "In our tests HSE06 closed several narrow gaps, of up to 0.3 eV, and an optical one of 0.75 eV. A zero can also be false where the real crystal has a lower symmetry."}, "notes": ["The calculation keeps the crystal's symmetry, so it could miss a gap that needs orbitals or charges to order, or atoms to pair."], "structure": {"cell": {"a": 5.788, "c": 12.924}, "sites": [["Mg", "2c", "1/3", "2/3", 0.25], ["Ta", "2a", 0, 0, 0], ["Ta", "4f", "1/3", "2/3", 0.5018], ["S", "12i", -0.0006, 0.3317, 0.1204]], "relaxed_in": "r²SCAN", "starting_structure": "a guess, made by putting other elements into another crystal's structure, and relaxing or resizing it with learned potentials"}, "values": {"band_gap_eV": 0.0, "band_gap_with_spin_orbit_eV": 0.0}, "ground_state": {"method": "r²SCAN", "program": "dft", "energy_above_hull_meV_per_atom": 0, "band_gap_eV": 0.0, "band_gap_with_spin_orbit_eV": 0.0, "magnetic_order": "none"}, "notes_on_the_results": {"notes": ["When HSE06 is made self-consistent with spin–orbit coupling, there is still no gap."]}, "run_times": {"this_property": ["HSE06 single point with band energies (20 atoms, 75 k-points, bands at 6 k-points): 1.7 min on 16 vCPUs (Intel Xeon).", "HSE06 single point (20 atoms, 75 k-points): 37 s on 16 vCPUs (AMD EPYC).", "r²SCAN+SOC single point with band energies (20 atoms, 108 k-points, with a search for the band edges over many further k-points): 25 s on 16 vCPUs (AMD EPYC).", "HSE06+SOC single point with band energies (20 atoms, 75 k-points, bands at 2 k-points): 12 min on 16 vCPUs (AMD EPYC).", "Together these used 3.9 vCPU-hours."]}}